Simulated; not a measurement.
{"formula": "CaLaMgNbO6", "space_group": "Cm", "property": "phonon spectrum", "method": {"name": "harmonic phonons by finite displacements in r²SCAN", "program": "Our DFT code for the forces and phonopy 4.13 for the interpolation, with our own scripts for the force constants and sums", "known_error": "In our tests of r²SCAN, 11 of 136 crystals with a measured structure had an imaginary mode, and in 7 crystals whose lowest mode was at 20i to 73i cm⁻¹, VASP's lay within 9 cm⁻¹ of it."}, "notes": ["The force constants are from frozen waves at 6 distinct wavevectors, on a superlattice that is at least 11 Å across.", "The LO–TO splitting is from Born charges and ε∞ found by perturbation theory in our DFT code with r²SCAN.", "The zone's boundary is listed only where a wave doubles the cell.", "The dispersion's lines are in the reciprocal axes of the conventional cell, and run from Γ up to the wave that doubles the primitive cell. A point with * is interpolated, which is least sure for the lowest branches, and can make a real mode imaginary. At ζ = 0 the longitudinal modes have their shift for that direction.", "A negative frequency is an imaginary one.", "Wavevectors q are in the reciprocal axes of the conventional cell.", "The remaining notes are on the crystal's structure and ground state.", "In a wide-gap oxide of Ti, V, Nb, Ta, Mo or W, the gap in r²SCAN is typically 0 to 15% below the measured edge of absorption, by our tests."], "caution": "Some of these results are doubtful; see the notes after them.", "structure": {"cell": {"a": 9.667, "b": 5.579, "c": 5.591, "beta": 125.25}, "sites": [["Ca", "2a", 0, 0, 0], ["La", "2a", 0.4983, 0, 0.4675], ["Mg", "2a", 0.7498, 0, 0.2305], ["Nb", "2a", 0.248, 0, 0.7293], ["O", "2a", 0.0082, 0, 0.5885], ["O", "2a", 0.4931, 0, 0.8812], ["O", "4b", 0.1979, 0.2443, 0.4315], ["O", "4b", 0.3032, 0.2488, 0.0255]], "relaxed_in": "r²SCAN", "starting_structure": "a calculated one from the Alexandria database"}, "values": {"has_imaginary_modes": true, "most_imaginary_frequency_cm-1": -101, "most_imaginary_at": "q = (1, 0, 0)", "highest_frequency_cm-1": 779, "optical_frequencies_at_gamma_cm-1": [77, 99, 106, 147, 173, 180, 190, 225, 227, 249, 276, 298, 308, 317, 346, 379, 383, 392, 411, 436, 452, 536, 558, 560, 572, 610, 775], "frequencies_at_zone_boundary_cm-1": {"q = (1, 0, 0)": [-101, 67, 85, 100, 159, 162, 169, 177, 192, 208, 218, 227, 280, 289, 313, 326, 334, 345, 351, 393, 427, 427, 470, 499, 559, 573, 581, 625, 666, 768], "q = (1, 0, 1/2)": [-13, 83, 95, 101, 136, 136, 156, 168, 196, 203, 222, 224, 248, 276, 324, 330, 350, 352, 363, 364, 398, 408, 466, 514, 522, 551, 598, 603, 715, 776], "q = (0, 0, 1/2)": [44, 70, 83, 101, 134, 148, 151, 163, 178, 211, 215, 235, 272, 291, 318, 318, 331, 362, 377, 379, 391, 417, 480, 514, 520, 527, 587, 602, 727, 778], "q = (1/2, 1/2, 0)": [59, 78, 88, 121, 132, 156, 170, 183, 204, 217, 226, 263, 289, 300, 311, 321, 344, 349, 363, 386, 396, 433, 440, 497, 505, 539, 583, 620, 718, 770], "q = (1/2, 1/2, 1/2)": [76, 78, 102, 131, 135, 159, 163, 176, 194, 199, 245, 262, 269, 280, 290, 315, 326, 354, 358, 377, 413, 428, 470, 501, 548, 568, 585, 619, 690, 758]}, "dispersion_cm-1": {"(ζ, 0, 0)": {"ζ = 0": [0, 0, 0, 77, 99, 106, 160, 174, 180, 211, 226, 227, 249, 298, 308, 317, 346, 377, 380, 383, 411, 436, 452, 468, 543, 558, 572, 604, 708, 775], "ζ = 1/2*": [-88, 67, 81, 105, 119, 153, 155, 165, 176, 207, 223, 232, 277, 296, 307, 323, 330, 360, 364, 383, 423, 437, 469, 478, 556, 557, 572, 603, 699, 775], "ζ = 1": [-101, 67, 85, 100, 159, 162, 169, 177, 192, 208, 218, 227, 280, 289, 313, 326, 334, 345, 351, 393, 427, 427, 470, 499, 559, 573, 581, 625, 666, 768]}, "(0, ζ, 0)": {"ζ = 0": [0, 0, 0, 95, 100, 147, 160, 173, 180, 190, 225, 230, 271, 276, 298, 317, 346, 373, 379, 392, 411, 436, 452, 452, 536, 558, 560, 610, 718, 775], "ζ = 1/2*": [71, 80, 100, 130, 143, 158, 167, 178, 192, 209, 235, 275, 292, 295, 304, 318, 337, 347, 354, 389, 396, 424, 451, 491, 536, 542, 567, 625, 713, 768], "ζ = 1": [-101, 67, 85, 100, 159, 162, 169, 177, 192, 208, 218, 227, 280, 289, 313, 326, 334, 345, 351, 393, 427, 427, 470, 499, 559, 573, 581, 625, 666, 768]}, "(0, 0, ζ)": {"ζ = 0": [0, 0, 0, 77, 99, 106, 154, 175, 180, 207, 227, 234, 249, 291, 299, 308, 338, 376, 383, 392, 411, 436, 449, 505, 540, 558, 564, 572, 737, 775], "ζ = 1/4*": [9, 71, 73, 109, 110, 144, 155, 165, 169, 202, 210, 223, 282, 288, 296, 316, 331, 367, 375, 383, 404, 433, 469, 515, 525, 534, 576, 593, 732, 777], "ζ = 1/2": [44, 70, 83, 101, 134, 148, 151, 163, 178, 211, 215, 235, 272, 291, 318, 318, 331, 362, 377, 379, 391, 417, 480, 514, 520, 527, 587, 602, 727, 778]}}, "density_of_states": {"bin_width_cm-1": 40, "percent_of_modes": [0, 4, 7, 8, 10, 8, 5, 9, 9, 8, 6, 3, 4, 5, 5, 3, 0, 3, 1, 3], "percent_imaginary": 0.7}, "mean_frequency_cm-1": null, "zero_point_energy_meV_per_atom": null, "vibrational_entropy_J_per_K_mol_atoms": null, "isochoric_heat_capacity_J_per_K_mol_atoms": null}, "ground_state": {"method": "r²SCAN", "program": "our DFT code", "energy_above_hull_meV_per_atom": 6, "magnetic_order": "none"}, "notes_on_the_results": {"notes": ["There are imaginary modes at 2 of the 6 wavevectors that were calculated. The lowest calculated mode is 101i cm⁻¹ at the zone-boundary point q = (1, 0, 0). It has 58% of its kinetic energy on O, 28% on Ca and 13% on La. So the crystal would distort at 0 K, unless zero-point motion prevents it. Heat can make such a structure stable, which harmonic phonons can't show.", "The optical frequencies at Γ are without the shift of the longitudinal modes, which takes none above the highest.", "The sums over the modes don't count as values, since they need every mode to be real. With every imaginary mode, which is 0.7% of all, taken as a real one of the same size, the sums over the zone give a mean frequency of 333 cm⁻¹, a zero-point energy of 62.0 meV per atom, and at 298 K an entropy of 21.0 and a heat capacity of 19.7 J/(K·mol of atoms). The lowest gap in the spectrum runs from 628 to 666 cm⁻¹."]}, "run_times": {"this_property": ["Our DFT code, r²SCAN single point, 153 runs: from 10 s (10 atoms, 4×4×4 k-mesh) to 29 s (20 atoms, 32 k-points) on 4 vCPUs (AMD EPYC), summing to 51 min.", "Our DFT code, r²SCAN DFPT permittivity and Born charges with their ground state (10 atoms, 4×4×4 k-mesh, further k-points of its own for the field's response): 13 s on 16 vCPUs (Intel Xeon).", "phonopy, phonon spectrum and thermal properties from given force constants (10 atoms): 5 s on 4 vCPUs (Intel Xeon).", "phonopy, phonon density of states from given force constants (10 atoms): 3 s on 4 vCPUs (Intel Xeon).", "phonopy, phonon dispersion from given force constants (10 atoms): 1 s on 4 vCPUs (Intel Xeon).", "Together these used 3.5 vCPU-hours."]}}